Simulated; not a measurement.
{"formula": "TiMo2Ge6", "space_group": "C222", "property": "Bader charges", "method": {"name": "r²SCAN, with Bader's analysis of the density", "program": "our DFT code", "known_error": "In our tests on over 100 crystals, our DFT code's and VASP's mean charges of an element differed by 0.01 e in the median, and by about 0.3 e at most, in perchlorates, where our DFT code's match a calculation with all the electrons."}, "notes": ["Sites are numbered by element in the order of the structure's list, and are given only where an element's atoms differ by 0.05 e or more.", "A Bader charge is not an oxidation state: in a salt it's usually smaller, and in an alloy it also counts how the atoms share the space.", "Our own script averages the atoms' charges, and gives any maximum of the density on a bond between two like atoms of a non-metal or metalloid to those atoms.", "Electrons between the atoms, as in an electride, count as an atom's unless the density has a maximum there."], "structure": {"cell": {"a": 4.897, "b": 8.425, "c": 6.66}, "sites": [["Ti", "2a", 0, 0, 0], ["Mo", "4k", 0.25, 0.25, 0.6699], ["Ge", "4g", 0, 0.3394, 0], ["Ge", "8l", 0.2512, 0.0846, 0.3331]], "relaxed_in": "r²SCAN", "starting_structure": "a calculated one, made by putting other elements into a structure from the Materials Project or the Crystallography Open Database and relaxing it with the learned potential PET-OMat"}, "values": {"mean_charges_e": {"Ti": 1.29, "Mo": 0.4, "Ge": -0.35}, "charges_of_unlike_sites_e": {"Ge1": -0.4, "Ge2": -0.32}, "mean_basin_volumes_Å3": {"Ti": 10.2, "Mo": 15.5, "Ge": 16.0}}, "ground_state": {"method": "r²SCAN", "program": "our DFT code", "energy_above_hull_meV_per_atom": 68, "magnetic_order": "none"}, "run_times": {"this_property": ["Our DFT code, r²SCAN single point with Bader charges (9 atoms, 600 k-points): 54 s on 4 vCPUs (AMD EPYC)."]}}